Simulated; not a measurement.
{"formula": "Sr2Rh4ZnGe3", "space_group": "P-4m2", "property": "relaxed structure and formation energy", "method": {"name": "r²SCAN", "program": "dft", "known_error": "On alloys and other crystals with few anions or none in our tests, it missed measured formation enthalpies by 0.05 eV per atom and volumes by 1.5% on average. Its competing phases and elements may have used any of our builds. Put on one zero, their energies agreed within 0.13 meV per atom in nine of ten, but about one magnetic run in fifty ended in another state."}, "notes": ["A learned potential took the relaxation's first steps, and DFT finished it. No distortion of lower symmetry was looked for, except any that an order of spins or orbitals brings, so the crystal may be unstable against one.", "The hull is built from a list of measured and predicted phases of these elements, in the same method. Most of those were relaxed by a learned potential and then loosely by DFT, which in a few left the potential's cell as it was.", "In our tests the cohesive energies of 22 transition metals missed by 0.4 eV per atom on average, and a compound carries its elements' errors in proportion.", "The states at the Fermi level are averaged over about 0.1 eV.", "A label such as Rh1 counts that element's sites, in the structure's order.", "The formation energy is relative to fcc Sr (ferromagnetic in r²SCAN, unlike the real metal; the moments lower that metal by about 8 meV per Sr atom), fcc Rh, hcp Zn and diamond Ge.", "Our list of phases has no other structure of this formula, so none was compared."], "structure": {"cell": {"a": 4.269, "c": 10.209}, "sites": [["Sr", "2g", 0, 0.5, 0.2512], ["Rh", "1a", 0, 0, 0], ["Rh", "1b", 0.5, 0.5, 0], ["Rh", "2g", 0, 0.5, 0.6287], ["Zn", "1c", 0.5, 0.5, 0.5], ["Ge", "1d", 0, 0, 0.5], ["Ge", "2g", 0, 0.5, 0.8757]], "relaxed_in": "r²SCAN", "before_relaxation": {"source": "a calculated one from the Alexandria database", "space_group": "P-4m2", "cell": {"a": 4.311, "c": 10.264}, "sites": [["Sr", "2g", 0, 0.5, 0.251], ["Rh", "1a", 0, 0, 0], ["Rh", "1b", 0.5, 0.5, 0], ["Rh", "2g", 0, 0.5, 0.63], ["Zn", "1c", 0.5, 0.5, 0.5], ["Ge", "1d", 0, 0, 0.5], ["Ge", "2g", 0, 0.5, 0.8755]]}}, "values": {"formation_energy_eV_per_atom": -0.735, "energy_above_hull_meV_per_atom": 10, "cohesive_energy_eV_per_atom": 4.58, "band_gap_eV": 0.0, "states_at_fermi_level_per_eV_per_atom": 0.39, "unenhanced_sommerfeld_coefficient_mJ_per_K2_per_mol_of_atoms": 0.93, "density_g_per_cm3": 7.77, "volume_Å3_per_atom": 18.6, "magnetic_order": "none", "dimensions_of_bonding": 3, "is_polar": false, "nearest_neighbours_Å": {"Rh–Ge": 2.48, "Rh–Zn": 2.51, "Sr–Rh": 3.26}, "neighbours": {"Sr": "8 Rh (4 at 3.26 and 4 at 3.34 Å), 6 Ge (4 at 3.28 and 2 at 3.32 Å) and 2 Zn at 3.32 Å [1 more Ge at 3.83 Å]", "Rh1 and Rh2": "4 Ge at 2.48 Å, 4 Rh at 3.02 Å and 4 Sr at 3.34 Å", "Rh3": "2 Zn at 2.51 Å, 3 Ge (2 at 2.51 and 1 at 2.52 Å) and 4 Sr at 3.26 Å", "Zn": "4 Rh at 2.51 Å, 4 Ge at 3.02 Å and 4 Sr at 3.32 Å", "Ge1": "4 Rh at 2.51 Å, 4 Zn at 3.02 Å and 4 Sr at 3.32 Å", "Ge2": "5 Rh (4 at 2.48 and 1 at 2.52 Å) and 4 Sr at 3.28 Å [1 more Sr at 3.83 Å]"}, "shortest_distances_of_other_pairs_Å": {"Ge–Ge": 3.94}, "lowest_mixture_of_other_formulas": [{"formula": "SrRh2Ge2", "space_group": "I4/mmm", "share_of_atoms": 0.731, "formation_energy_eV_per_atom": -0.85, "structure_is_from": "the Materials Project"}, {"formula": "Sr2Rh5Zn5", "space_group": "Pmmm", "share_of_atoms": 0.185, "formation_energy_eV_per_atom": -0.435, "structure_is_by_analogy": true}, {"formula": "SrRh2Zn3", "space_group": "Cmcm", "share_of_atoms": 0.046, "formation_energy_eV_per_atom": -0.454, "structure_is_from": "Alexandria"}, {"formula": "Sr2Rh2Ge", "space_group": "Fdd2", "share_of_atoms": 0.038, "formation_energy_eV_per_atom": -0.595, "structure_is_by_analogy": true}], "energy_above_that_mixture_meV_per_atom": 10}, "notes_on_the_results": {"notes": ["No lower state came from starting with parallel or opposed spins."]}, "run_times": {"relaxation_and_ground_state": ["The learned potential PET-MAD, first guess at the structure, which DFT may not use (10 atoms): 10 s on 4 vCPUs (AMD EPYC).", "r²SCAN single point, 8 runs (10 atoms): from 12 s (196 k-points, light settings) to 36 s (192 k-points, spin-polarised, light settings) on 4 vCPUs (AMD EPYC), summing to 2.9 min.", "r²SCAN single point, 4 runs (20 atoms, spin-polarised, light settings): from 18 s (98 k-points) to 31 s (96 k-points) on 16 vCPUs (AMD EPYC), summing to 88 s.", "r²SCAN relaxation (10 atoms, 196 k-points, 5 steps): 30 s on 4 vCPUs (AMD EPYC).", "r²SCAN single point with band energies (10 atoms, 256 k-points, bands at 126 k-points): 13 s on 16 vCPUs (AMD EPYC).", "Together these used 41 vCPU-minutes."]}}